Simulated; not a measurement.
{"formula": "YZn2Ga", "space_group": "Amm2", "property": "Bader charges", "method": {"name": "r²SCAN, with Bader's analysis of the density", "program": "our DFT code", "known_error": "In our tests on over 100 crystals, our DFT code's and VASP's mean charges of an element differed by 0.01 e in the median, and by about 0.3 e at most, in perchlorates, where our DFT code's match a calculation with all the electrons."}, "notes": ["Sites are numbered by element in the order of the structure's list, and are given only where an element's atoms differ by 0.05 e or more.", "A Bader charge is not an oxidation state: in a salt it's usually smaller, and in an alloy it also counts how the atoms share the space.", "Our own script averages the atoms' charges, and gives any maximum of the density on a bond between two like atoms of a non-metal or metalloid to those atoms.", "Electrons between the atoms, as in an electride, count as an atom's unless the density has a maximum there."], "structure": {"cell": {"a": 6.511, "b": 4.394, "c": 10.172}, "sites": [["Y", "2a", 0, 0, 0], ["Y", "2b", 0.5, 0, 0.1916], ["Zn", "2a", 0, 0, 0.2953], ["Zn", "2b", 0.5, 0, 0.8939], ["Zn", "4c", 0.191, 0, 0.7198], ["Ga", "4c", 0.3031, 0, 0.4809]], "relaxed_in": "r²SCAN", "starting_structure": "a calculated one from the Alexandria database"}, "values": {"mean_charges_e": {"Y": 1.59, "Zn": -0.46, "Ga": -0.66}, "charges_of_unlike_sites_e": {"Zn1": -0.5, "Zn2": -0.49, "Zn3": -0.43}, "mean_basin_volumes_Å3": {"Y": 16.1, "Zn": 18.0, "Ga": 20.7}}, "ground_state": {"method": "r²SCAN", "program": "our DFT code", "energy_above_hull_meV_per_atom": 53, "magnetic_order": "none"}, "run_times": {"this_property": ["Our DFT code, r²SCAN single point with Bader charges (8 atoms, 600 k-points): 49 s on 4 vCPUs (AMD EPYC)."]}}